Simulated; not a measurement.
{"formula": "BaMgZn2Al", "space_group": "I-4m2", "property": "surface energy and work function", "of": {"face": "(0 0 1)", "terminations": ["Ba, with Zn at 1.35 Å beneath it as cut", "Zn, with MgAl at 1.50 Å beneath it as cut"]}, "method": {"name": "r²SCAN on a slab", "program": "dft", "known_error": "In our r²SCAN tests, work functions were 0.2 eV too low on average and up to 0.7 (37 faces of 16 crystals), and five elements' mean surface energies within 21% of measurement; compounds' are untested."}, "notes": ["The surface stress is rough: in our test on one face of a metal, it went from 0.8 to 1.9 N/m with the mesh and the thickness.", "The cut breaks 19.1 Ba–Zn (3.50 Å), 9.6 Ba–Al (3.65 Å), 9.6 Ba–Mg (3.65 Å) and 4.8 Zn–Zn (2.69 Å) bonds per nm², for the two new faces together.", "The slab's two sides differ, so its energy and stress are their means, and any pair of numbers is in the order of the terminations.", "The slab is bare and stoichiometric. A learned potential (PET-OMat) chose its cut and starting positions, from which r²SCAN relaxed it, with its middle held. A reconstruction may have been missed, and no other thickness was tried."], "caution": "Some of these results are doubtful; see the notes after them.", "values": {"mean_surface_energy_J_per_m2": 0.84, "work_function_eV": [2.27, 4.14], "mean_tensile_surface_stress_averaged_over_directions_N_per_m": 0.4, "outer_atoms_move_out_from_slab_middle_A": [{"Ba": -0.01}, {"Zn": -0.27}]}, "structure": {"cell": {"a": 4.574, "c": 11.401}, "sites": [["Ba", "2a", 0, 0, 0], ["Mg", "2c", 0, 0.5, 0.25], ["Zn", "4e", 0, 0, 0.3819], ["Al", "2d", 0, 0.5, 0.75]], "relaxed_in": "r²SCAN", "starting_structure": "a calculated one from the Alexandria database", "slab": {"atoms": 10, "thickness_A": 11.4, "surface_cell": {"a": 4.57, "b": 4.57, "gamma": 90.0}}}, "ground_state": {"method": "r²SCAN", "program": "dft", "energy_above_hull_meV_per_atom": 24, "magnetic_order": "ferromagnetic", "kind_of_order_is_decided_in_this_method": false}, "notes_on_the_results": {"notes": ["The slab loses the crystal's weak moments, of up to 0.06 μB, so its energy is counted from the crystal without them. A run can lose moments even where they would lower its energy, so a slab with moments may be lower.", "Another cut of this face gives 0.83 J/m².", "The remaining notes are on the crystal's structure and ground state.", "The magnetic order is undecided, since no order with opposed spins was tried. DFT often gives a metal weak moments that the real one lacks, so this one's may not be real."]}, "run_times": {"this_property": ["The learned potential PET-OMat, first guess at the structure, which DFT may not use (5 atoms): 7 s on 4 vCPUs (AMD EPYC).", "The learned potential PET-OMat, screening and relaxations of candidate slabs, 3 runs (at most 96 atoms): from 34 s (1 face) to 3.2 min (13 faces) on 16 vCPUs (AMD EPYC), summing to 4.4 min.", "r²SCAN relaxation in a fixed cell, 10 runs (spin-polarised, cell with vacuum): from 61 s (10 atoms, 64 k-points, 5 steps) to 7.7 min (30 atoms, 24 k-points, 5 steps) on 16 vCPUs, summing to 27 min.", "r²SCAN single point, 10 runs: from 24 s (20 atoms, 81 k-points, cell with vacuum) to 14 min (30 atoms, 54 k-points, spin-polarised, cell with vacuum) on 16 vCPUs, summing to 24 min.", "r²SCAN single point, 3 runs: from 30 s (5 atoms, 12×12×12 k-mesh) to 2.5 min (5 atoms, 1,944 k-points) on 4 vCPUs (Intel Xeon), summing to 4.5 min.", "Together these used 15 vCPU-hours.", "These runs were for 5 cuts of its faces together."]}}